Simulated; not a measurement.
{"molecule": "Hf(vinyl)(NMe2)3", "what": "How tris(dimethylamido)(vinyl)hafnium ionises, takes up an electron and breaks into ions, in the gas", "formula": "C8H21HfN3", "ligands": {"vinyl": "vinyl", "NMe2": "dimethylamido"}, "about": "Each species is calculated as one molecule in vacuum, in its lowest form found. Molecules are chosen to fill series, and some have never been made.", "series": ["The ions of M(vinyl)(NMe2)3, in the gas", "The ions of Hf(NMe2)3X, in the gas", "The ions of Hf(vinyl)X3, in the gas", "The ions of Hf(vinyl)₄₋ₙ(NMe2)ₙ, in the gas", "Ions by the loss of vinyl from M(vinyl)(NMe2)3, in the gas", "Ions by the loss of X from Hf(NMe2)3X, in the gas", "Ions by the loss of vinyl from Hf(vinyl)X3, in the gas", "Ions by the loss of NMe2 from M(vinyl)(NMe2)3, in the gas", "Ions by the loss of NMe2 from Hf(NMe2)3X, in the gas", "Ions by the loss of X from Hf(vinyl)X3, in the gas"], "method": {"program": "PySCF 2.15.1, with density fitting. Our own code converges most of its orbitals, by direct minimisation, moves the atoms, and does some of its sums in a faster order.", "structures": "Relaxed in ωB97X-D3(BJ) and def2-TZVP (def2-SVP on C and H past 12 atoms), with core potentials beyond Kr, and with diffuse s and p functions for an anion. Differences of its forces gave the harmonic vibrations. Hirshfeld's charges and spins rest on spherical, spin-restricted Hartree–Fock atoms in their ground configurations, with fractional fillings.", "search": "A neutral's shapes, conformers and spins were searched with the learned potential OrbMol-v2, and then with DFT. Each ion was relaxed in its likely spins, first in def2-SVP, from the neutral's structure, from forms that the potential proposed and, with up to 8 atoms, from stretched and bent ones. NMe2⁺ also started with a hydrogen moved on to the radical's N, O or S. An ion is given in the lowest form that any start reached, even if its bonds changed. Other isomers weren't searched for, and may lie lower. For Hf(vinyl)(NMe2)3⁻, a low form with other bonds that the search had passed over was then tried in ωB97M-V. Whatever its spin, such a further form is given only if, with the shared terms, it's over 0.05 eV below the first in ωB97M-V, and below it in another functional too.", "energies": "Differences of single points on those structures, with all electrons and scalar relativity (X2C), in x2c-TZVPPall with diffuse s, p and d functions (on H, x2c-TZVPall with a diffuse s). Each electronic state is the lowest found in ωB97X-D3(BJ), and the other methods start from it. Open shells are unrestricted, and so is a singlet where that was found to lower it. The main method is ωB97M-V, whose VV10 term is added after convergence, and B2GP-PLYP is a double hybrid. Each species has the spin that is lowest in ωB97M-V, unless all three other functionals put another lower. PBE0, and r²SCAN more so, tend to spread a hole or an extra electron too widely, which makes such ions too stable. An anion counts only if it holds its electron, in ωB97M-V and at its own structure, since the energy of one that doesn't depends on the basis.", "shared_terms": "Every method's value includes the same spin–orbit shift, from two-component X2C with Boettger's screening, in a split-valence basis, with 30% exact and 70% non-collinear Slater exchange, whose spin part is scaled where a transition metal's spin would otherwise change. In tests that scaling itself lowered a state by up to 0.14 eV (2% of an ionisation energy), and which states had it isn't recorded. The shift can also miss much of a degenerate level's lowering, which matters most in small radicals of heavy metals. Adiabatic values and thresholds are for 0 K, with the same unscaled zero-point energies. Vertical ones have none. An affinity is positive where the anion lies below the neutral.", "neutrals_whose_search_was_refined_in_PBE0-D3(BJ)_in_dft": ["Hf(vinyl)(NMe2)3", "Hf(NMe2)3", "C2H3", "NMe2"]}, "checks_against_measurements": ["On 24 measured vertical ionisation energies of transition metals' compounds (d⁰ and d¹⁰ halides and oxides, metallocenes and two carbonyls), ωB97M-V is off by a mean of 0.22 eV (2.3%), which passes the limit of 5% that was set beforehand, as do its trends. It had no case like this one, so this counts as unchecked.", "On 23 measured adiabatic ionisation energies of transition metals' compounds (small oxides, carbonyls, Cp compounds and three monofluorides), ωB97M-V is off by a mean of 0.22 eV (2.9%), which passes the limit of 5% that was set beforehand, as do its trends. It had no case like this one, so this counts as unchecked.", "On 36 measured adiabatic electron affinities of transition metals' compounds (mostly oxides and carbonyls, with only two halides), ωB97M-V is off by a mean of 0.20 eV (9.8%), which passes the limit of 12% that was set beforehand, as do its trends. It had no case like this one, so this counts as unchecked.", "On 14 measured vertical detachment energies (two thirds of them of metal halides' closed-shell anions), ωB97M-V is off by a mean of 0.13 eV (2.7%), but that is too few to judge. It gave no value for 1 more. Its mean signed error is -2.0%, and its largest is 0.22 eV. Its differences between related molecules are 17% off, and 5 of the 5 that are clearly not zero have the right sign. The other methods' mean errors are PBE0-D3(BJ) 11.1% on 14, r²SCAN-D4 15.0% on 14, B2GP-PLYP-D3(BJ) 5.4% on 14, CCSD(T) 1.2% on 14.", "On 16 measured thresholds of dissociative ionisation (of halomethanes, three hydrides and three carbonyls), ωB97M-V is off by a mean of 0.25 eV (2.1%), which passes the limit of 3% that was set beforehand, as do its trends. It had no case like this one, so this counts as unchecked.", "Vertical affinities and the other thresholds have no check of their own."], "check_of_the_search": "120 of these molecules, of up to 25 atoms, were drawn at random and calculated again from other starts, with twice the search. Of 63 main-group ones, 59 kept their ionisation energies and adiabatic affinity within 0.05 eV (about 0.5% of an ionisation energy), and in 1 a value changed by over 0.2 eV or only one search found the ion. Of 57 with a transition metal, 54 kept their ionisation energies and adiabatic affinity within 0.05 eV (about 0.5% of an ionisation energy), and in none a value changed by over 0.2 eV or only one search found the ion.", "check_in_a_second_code": "Psi4 1.11 repeated ωB97M-V's single points for 56 small molecules drawn at random, from its own first guess and with no search for the electronic state. Of 99 adiabatic ionisation energies and affinities, 88 agree within 0.02 eV (about 0.2% of an ionisation energy, or 1% of an affinity), and 9 differ by over 0.1 eV. In 8 of those Psi4's total energies are the higher, as they would be if it stopped in a higher state. The median difference is 0.3 meV. ", "ionisation": {"vertical_ionisation_energy": {"eV": {"ωB97M-V": 7.92, "PBE0-D3(BJ)": 7.46, "r²SCAN-D4": 7.1, "B2GP-PLYP-D3(BJ)": 7.89}, "agreement": "They agree on its sign, and span 0.82 eV (10% of ωB97M-V's).", "of_which_eV": {"spin–orbit": -0.01}}, "adiabatic_ionisation_energy": {"eV": {"ωB97M-V": 7.15, "PBE0-D3(BJ)": 6.94, "r²SCAN-D4": 6.78, "B2GP-PLYP-D3(BJ)": 7.12}, "agreement": "They agree on its sign, and span 0.37 eV (5% of ωB97M-V's).", "of_which_eV": {"zero-point": 0.0, "spin–orbit": 0.01}}, "the_ion's_relaxation_from_the_neutral's_structure_in_ωB97M-V_eV": -0.78, "the_orbital_that_is_emptied_in_ωB97M-V": {"percent_on": {"N 2p": 67, "H 1s": 17, "Hf 5d": 7, "C 2p": 6}, "rms_radius_Å": 1.7, "without_that_electron_it_is_a": "doublet"}}, "attachment": {"adiabatic_electron_affinity": {"eV": {"ωB97M-V": -0.39, "PBE0-D3(BJ)": -0.25, "r²SCAN-D4": -0.15, "B2GP-PLYP-D3(BJ)": -0.44}, "agreement": "They agree on its sign, and span 0.29 eV (74% of ωB97M-V's).", "of_which_eV": {"zero-point": 0.17, "spin–orbit": -0.01}}, "anion's_vertical_detachment_energy": {"eV": {"ωB97M-V": 0.23, "PBE0-D3(BJ)": 0.35, "r²SCAN-D4": 0.42, "B2GP-PLYP-D3(BJ)": 0.16}, "agreement": "They agree on its sign, and span 0.26 eV (113% of ωB97M-V's).", "of_which_eV": {"spin–orbit": 0.0}}, "the_extra_electron's_orbital_in_the_relaxed_anion_in_ωB97M-V": {"percent_on": {"C 2p": 51, "Hf 5d": 39, "beyond the free atoms' filled and partly filled shells": 7}, "rms_radius_Å": 2.2, "without_that_electron_it_is_a": "singlet"}, "notes": ["At the neutral's structure, Hf(vinyl)(NMe2)3⁻ isn't bound in these calculations, so no vertical affinity is given.", "In ωB97M-V the anion lies above the neutral and a free electron, so it's at best metastable."]}, "breaking": {"a_threshold_is": "The least energy that an electron has to bring, for two parts at rest in their lowest forms. An ion can appear later than that, since no barrier or rate of breaking is calculated, and attachment happens only at the molecule's resonances, which aren't calculated either. A negative threshold means that the step gives out energy. To break a bond into neutrals or an ion pair, an electron usually has to excite the molecule first, which can take several eV more than the energy given. Only the breaks that are listed were calculated, and another, such as one within a ligand or the loss of H2 or HX, may need less.", "breaks": [{"parts": [{"species": "Hf(NMe2)3", "name": "tris(dimethylamido)hafnium", "spins": {"Hf(NMe2)3": "doublet", "Hf(NMe2)3⁺": "singlet", "Hf(NMe2)3⁻": "singlet"}, "in_ωB97M-V_eV": {"adiabatic ionisation energy": 5.23, "adiabatic electron affinity": 0.11}}, {"species": "C2H3", "name": "vinyl radical", "spins": {"C2H3": "doublet", "C2H3⁺": "singlet", "C2H3⁻": "singlet"}, "in_ωB97M-V_eV": {"adiabatic ionisation energy": 8.45, "adiabatic electron affinity": 0.7}}], "thresholds": [{"bond dissociation energy at 0 K": "Hf(vinyl)(NMe2)3 → Hf(NMe2)3 + C2H3", "eV": {"ωB97M-V": 3.97, "PBE0-D3(BJ)": 3.77, "r²SCAN-D4": 3.63, "B2GP-PLYP-D3(BJ)": 3.95}, "agreement": "They agree on its sign, and span 0.34 eV (9% of ωB97M-V's).", "of_which_eV": {"zero-point": -0.12, "spin–orbit": 0.04}}, {"dissociative ionisation": "e⁻ + Hf(vinyl)(NMe2)3 → Hf(NMe2)3⁺ + C2H3 + 2 e⁻", "eV": {"ωB97M-V": 9.2, "PBE0-D3(BJ)": 9.0, "r²SCAN-D4": 8.88, "B2GP-PLYP-D3(BJ)": 9.12}, "agreement": "They agree on its sign, and span 0.32 eV (3% of ωB97M-V's).", "of_which_eV": {"zero-point": -0.05, "spin–orbit": 0.01}, "dissociation_energy_of_Hf(vinyl)(NMe2)3⁺_into_these_in_ωB97M-V_eV": 2.04}, {"dissociative ionisation": "e⁻ + Hf(vinyl)(NMe2)3 → Hf(NMe2)3 + C2H3⁺ + 2 e⁻", "eV": {"ωB97M-V": 12.42, "PBE0-D3(BJ)": 12.47, "r²SCAN-D4": 12.39, "B2GP-PLYP-D3(BJ)": 12.52}, "agreement": "They agree on its sign, and span 0.13 eV (1% of ωB97M-V's).", "of_which_eV": {"zero-point": -0.17, "spin–orbit": 0.04}, "dissociation_energy_of_Hf(vinyl)(NMe2)3⁺_into_these_in_ωB97M-V_eV": 5.26}, {"dissociative attachment": "e⁻ + Hf(vinyl)(NMe2)3 → Hf(NMe2)3⁻ + C2H3", "eV": {"ωB97M-V": 3.85, "PBE0-D3(BJ)": 3.66, "r²SCAN-D4": 3.55, "B2GP-PLYP-D3(BJ)": 3.74}, "agreement": "They agree on its sign, and span 0.30 eV (8% of ωB97M-V's).", "of_which_eV": {"zero-point": -0.22, "spin–orbit": 0.06}, "dissociation_energy_of_Hf(vinyl)(NMe2)3⁻_into_these_in_ωB97M-V_eV": 3.46}, {"dissociative attachment": "e⁻ + Hf(vinyl)(NMe2)3 → Hf(NMe2)3 + C2H3⁻", "eV": {"ωB97M-V": 3.27, "PBE0-D3(BJ)": 3.24, "r²SCAN-D4": 3.17, "B2GP-PLYP-D3(BJ)": 3.35}, "agreement": "They agree on its sign, and span 0.18 eV (6% of ωB97M-V's).", "of_which_eV": {"zero-point": -0.14, "spin–orbit": 0.04}, "dissociation_energy_of_Hf(vinyl)(NMe2)3⁻_into_these_in_ωB97M-V_eV": 2.87}, {"ion pair": "e⁻ + Hf(vinyl)(NMe2)3 → Hf(NMe2)3⁺ + C2H3⁻ + e⁻", "eV": {"ωB97M-V": 8.5, "PBE0-D3(BJ)": 8.48, "r²SCAN-D4": 8.42, "B2GP-PLYP-D3(BJ)": 8.51}, "agreement": "They agree on its sign, and span 0.09 eV (1% of ωB97M-V's).", "of_which_eV": {"zero-point": -0.07, "spin–orbit": 0.01}}]}, {"parts": [{"species": "Hf(vinyl)(NMe2)2", "name": "bis(dimethylamido)(vinyl)hafnium", "spins": {"Hf(vinyl)(NMe2)2": "doublet", "Hf(vinyl)(NMe2)2⁺": "singlet", "Hf(vinyl)(NMe2)2⁻": "singlet"}, "in_ωB97M-V_eV": {"adiabatic ionisation energy": 5.39, "adiabatic electron affinity": 0.09}, "notes": ["Hf(vinyl)(NMe2)2 has 1 further Hf–C contact at a bonding distance (2.63 Å)."]}, {"species": "NMe2", "name": "dimethylaminyl radical", "spins": {"NMe2": "doublet", "NMe2⁺": "singlet", "NMe2⁻": "singlet"}, "in_ωB97M-V_eV": {"adiabatic ionisation energy, to NMe2⁺ (rearranged)": 5.76, "adiabatic electron affinity": 0.47}, "notes": ["NMe2⁺ has 1 stretched or broken C–H bond (1.97 Å) and 1 new N–H contact at a bonding distance (1.02 Å).", "In the search's def2-SVP, the lowest form with the neutral's bonds is a triplet 3.2 eV higher, which may not be a minimum."]}], "thresholds": [{"bond dissociation energy at 0 K": "Hf(vinyl)(NMe2)3 → Hf(vinyl)(NMe2)2 + NMe2", "eV": {"ωB97M-V": 4.2, "PBE0-D3(BJ)": 4.01, "r²SCAN-D4": 3.89, "B2GP-PLYP-D3(BJ)": 4.27}, "agreement": "They agree on its sign, and span 0.38 eV (9% of ωB97M-V's).", "of_which_eV": {"zero-point": -0.11, "spin–orbit": 0.04}}, {"dissociative ionisation": "e⁻ + Hf(vinyl)(NMe2)3 → Hf(vinyl)(NMe2)2⁺ + NMe2 + 2 e⁻", "eV": {"ωB97M-V": 9.6, "PBE0-D3(BJ)": 9.43, "r²SCAN-D4": 9.35, "B2GP-PLYP-D3(BJ)": 9.62}, "agreement": "They agree on its sign, and span 0.27 eV (3% of ωB97M-V's).", "of_which_eV": {"zero-point": -0.07, "spin–orbit": 0.01}, "dissociation_energy_of_Hf(vinyl)(NMe2)3⁺_into_these_in_ωB97M-V_eV": 2.44}, {"dissociative ionisation": "e⁻ + Hf(vinyl)(NMe2)3 → Hf(vinyl)(NMe2)2 + NMe2⁺ (rearranged) + 2 e⁻", "eV": {"ωB97M-V": 9.96, "PBE0-D3(BJ)": 9.9, "r²SCAN-D4": 9.88, "B2GP-PLYP-D3(BJ)": 10.01}, "agreement": "They agree on its sign, and span 0.13 eV (1% of ωB97M-V's).", "of_which_eV": {"zero-point": 0.03, "spin–orbit": 0.04}, "dissociation_energy_of_Hf(vinyl)(NMe2)3⁺_into_these_in_ωB97M-V_eV": 2.8}, {"dissociative attachment": "e⁻ + Hf(vinyl)(NMe2)3 → Hf(vinyl)(NMe2)2⁻ + NMe2", "eV": {"ωB97M-V": 4.12, "PBE0-D3(BJ)": 3.94, "r²SCAN-D4": 3.82, "B2GP-PLYP-D3(BJ)": 4.1}, "agreement": "They agree on its sign, and span 0.30 eV (7% of ωB97M-V's).", "of_which_eV": {"zero-point": -0.2, "spin–orbit": 0.04}, "dissociation_energy_of_Hf(vinyl)(NMe2)3⁻_into_these_in_ωB97M-V_eV": 3.73}, {"dissociative attachment": "e⁻ + Hf(vinyl)(NMe2)3 → Hf(vinyl)(NMe2)2 + NMe2⁻", "eV": {"ωB97M-V": 3.74, "PBE0-D3(BJ)": 3.62, "r²SCAN-D4": 3.49, "B2GP-PLYP-D3(BJ)": 3.81}, "agreement": "They agree on its sign, and span 0.32 eV (9% of ωB97M-V's).", "of_which_eV": {"zero-point": -0.19, "spin–orbit": 0.04}, "dissociation_energy_of_Hf(vinyl)(NMe2)3⁻_into_these_in_ωB97M-V_eV": 3.35}, {"ion pair": "e⁻ + Hf(vinyl)(NMe2)3 → Hf(vinyl)(NMe2)2⁺ + NMe2⁻ + e⁻", "eV": {"ωB97M-V": 9.13, "PBE0-D3(BJ)": 9.04, "r²SCAN-D4": 8.95, "B2GP-PLYP-D3(BJ)": 9.16}, "agreement": "They agree on its sign, and span 0.21 eV (2% of ωB97M-V's).", "of_which_eV": {"zero-point": -0.15, "spin–orbit": 0.01}}]}], "notes": ["In ωB97M-V the lowest dissociative ionisation here is e⁻ + Hf(vinyl)(NMe2)3 → Hf(NMe2)3⁺ + C2H3 + 2 e⁻, at 9.20 eV. It's the lowest in the other methods too.", "In ωB97M-V the lowest dissociative attachment here is e⁻ + Hf(vinyl)(NMe2)3 → Hf(NMe2)3 + C2H3⁻, at 3.27 eV. It's the lowest in the other methods too."]}, "structures": [{"species": "Hf(vinyl)(NMe2)3", "spin": "singlet", "in_ωB97X-D3(BJ)": {"parts": [{"part": "Hf", "count": 1, "Hirshfeld_charge_e": 0.68}, {"part": "vinyl", "count": 1, "distances_Å": {"Hf–C": 2.253}, "Hirshfeld_charge_e": -0.25}, {"part": "NMe2", "count": 3, "distances_Å": {"Hf–N": 2.03}, "Hirshfeld_charge_e": -0.13}], "angles_degrees": {"C–Hf–N": [107, 108], "N–Hf–N": [111, 112]}, "zero_point_energy_eV": 7.802, "atoms_Å": "Hf 0.000 0.000 0.000; C -2.464 -1.050 1.628; C -1.316 -0.367 1.792; H -3.175 -1.254 2.444; H -2.765 -1.454 0.649; H -1.129 -0.018 2.821; C 2.956 -1.265 0.135; N 1.928 -0.335 0.541; C 2.332 0.550 1.619; H 3.859 -0.743 -0.238; H 3.275 -1.918 0.972; H 2.585 -1.912 -0.676; H 1.501 1.230 1.896; H 2.608 -0.004 2.537; H 3.191 1.191 1.337; C -0.475 -2.669 -1.023; N -0.606 -1.288 -1.451; C -1.185 -1.140 -2.766; H -0.035 -2.721 -0.007; H -1.453 -3.186 -0.967; H 0.184 -3.255 -1.693; H -2.201 -1.579 -2.821; H -1.263 -0.073 -3.030; H -0.571 -1.634 -3.545; C -1.640 2.218 -0.930; N -0.261 1.932 -0.573; C 0.612 3.078 -0.678; H -1.740 2.548 -1.983; H -2.267 1.313 -0.812; H -2.086 2.998 -0.284; H 1.639 2.804 -0.392; H 0.285 3.907 -0.019; H 0.647 3.475 -1.712"}}, {"species": "Hf(vinyl)(NMe2)3⁺", "spin": "doublet", "⟨S²⟩_in_ωB97M-V": 0.76, "starts_relaxed": {"by the learned potential": 40, "by DFT": 3}, "in_ωB97X-D3(BJ)": {"parts": [{"part": "Hf", "count": 1, "Hirshfeld_charge_e": 0.71, "Hirshfeld_spin": -0.01}, {"part": "vinyl", "count": 1, "distances_Å": {"Hf–C": 2.176}, "Hirshfeld_charge_e": -0.06, "Hirshfeld_spin": 0.01}, {"part": "NMe2", "count": 1, "distances_Å": {"Hf–N": 2.006}, "Hirshfeld_charge_e": -0.01, "Hirshfeld_spin": 0.09}, {"part": "NMe2", "count": 1, "distances_Å": {"Hf–N": 1.996}, "Hirshfeld_charge_e": -0.03, "Hirshfeld_spin": 0.0}, {"part": "NMe2", "count": 1, "distances_Å": {"Hf–N": 2.239}, "Hirshfeld_charge_e": 0.39, "Hirshfeld_spin": 0.9}], "angles_degrees": {"C–Hf–N": [108, 114, 116], "N–Hf–N": [97, 106, 113]}, "zero_point_energy_eV": 7.806, "atoms_Å": "Hf 0.000 0.000 0.000; C -2.550 0.355 0.570; C -1.618 -0.048 1.454; H -3.601 0.585 0.787; H -2.320 0.476 -0.516; H -1.902 -0.173 2.504; C 3.136 -0.675 0.417; N 1.859 -0.068 0.750; C 1.890 0.654 2.021; H 3.925 0.091 0.305; H 3.457 -1.373 1.210; H 3.065 -1.242 -0.522; H 0.892 1.072 2.263; H 2.160 -0.008 2.861; H 2.607 1.493 1.993; C 0.883 -1.275 -2.465; N -0.255 -1.228 -1.553; C -1.319 -2.153 -1.916; H 1.664 -0.555 -2.156; H 1.352 -2.274 -2.488; H 0.585 -1.013 -3.496; H -0.951 -3.194 -1.931; H -2.142 -2.097 -1.188; H -1.723 -1.921 -2.917; C -0.078 3.202 0.019; N 0.115 2.068 -0.850; C 0.460 2.391 -2.211; H -0.891 3.840 -0.371; H -0.333 2.882 1.039; H 0.840 3.818 0.043; H 0.432 1.496 -2.845; H 1.480 2.820 -2.233; H -0.225 3.158 -2.613"}}, {"species": "Hf(vinyl)(NMe2)3⁻", "spin": "doublet", "⟨S²⟩_in_ωB97M-V": 0.77, "starts_relaxed": {"by the learned potential": 40, "by DFT": 3}, "in_ωB97X-D3(BJ)": {"parts": [{"part": "Hf", "count": 1, "Hirshfeld_charge_e": 0.61, "Hirshfeld_spin": 0.37}, {"part": "vinyl", "count": 1, "distances_Å": {"Hf–C": 2.102}, "Hirshfeld_charge_e": -0.64, "Hirshfeld_spin": 0.55}, {"part": "NMe2", "count": 2, "distances_Å": {"Hf–N": 2.109}, "Hirshfeld_charge_e": -0.34, "Hirshfeld_spin": 0.04}, {"part": "NMe2", "count": 1, "distances_Å": {"Hf–N": 2.1}, "Hirshfeld_charge_e": -0.31, "Hirshfeld_spin": 0.01}], "angles_degrees": {"C–Hf–N": [108, 109, 118], "N–Hf–N": [106, 111]}, "zero_point_energy_eV": 7.628, "atoms_Å": "Hf 0.000 0.000 0.000; C -2.559 -0.770 2.133; C -1.457 -0.182 1.504; H -2.988 -0.402 3.077; H -3.057 -1.647 1.695; H -1.060 0.709 2.074; C 3.056 -0.226 0.038; N 1.896 -0.230 0.895; C 2.264 -0.326 2.285; H 3.734 0.639 0.225; H 3.676 -1.144 0.158; H 2.759 -0.184 -1.026; H 1.361 -0.342 2.914; H 2.841 -1.254 2.504; H 2.902 0.526 2.618; C 0.605 -2.661 -1.527; N -0.044 -1.375 -1.586; C -0.748 -1.168 -2.826; H 1.139 -2.778 -0.569; H -0.112 -3.508 -1.613; H 1.354 -2.795 -2.342; H -1.551 -1.921 -2.994; H -1.223 -0.173 -2.836; H -0.072 -1.223 -3.711; C -1.007 3.030 -0.525; N -0.182 1.905 -0.884; C 0.704 2.221 -1.978; H -1.645 3.371 -1.373; H -1.678 2.757 0.304; H -0.409 3.916 -0.208; H 1.311 1.342 -2.259; H 1.413 3.048 -1.740; H 0.152 2.533 -2.895"}}], "run_times": ["ωB97X-D3(BJ) relaxations of a neutral species, with its vibrations, and its single points in four functionals and with spin–orbit coupling, and its ions at that structure, its Hartree–Fock orbitals and its dipole in small fields, in PySCF, 3 runs (24 to 33 atoms): 2,152 to 3,734 s each on 16 vCPUs (AMD EPYC).", "search over the ions' shapes, conformers and spins, with the learned potential OrbMol-v2, 5 runs (5 to 33 atoms): 47 to 483 s each on 4 vCPUs (AMD EPYC).", "ωB97X-D3(BJ) relaxations of a cation, with its vibrations, and its single points in four functionals and with spin–orbit coupling, in PySCF, 3 runs (24 to 33 atoms): 1,161 to 3,413 s each on 16 vCPUs (AMD EPYC, Intel Xeon).", "ωB97X-D3(BJ) relaxations of an anion, with its vibrations, and its single points in four functionals and with spin–orbit coupling, in PySCF, 3 runs (24 to 33 atoms): 2,251 to 3,938 s each on 16 vCPUs (AMD EPYC).", "ωB97X-D3(BJ) relaxations of an anion, in PySCF (33 atoms): 1,766 s on 16 vCPUs (AMD EPYC).", "ωB97X-D3(BJ) relaxations of a neutral species, with its vibrations, and its single points in four functionals and with spin–orbit coupling, and its ions at that structure, its Hartree–Fock orbitals and its dipole in small fields, in PySCF, 2 runs (5 to 9 atoms): 86 to 333 s each on 4 vCPUs (AMD EPYC).", "ωB97X-D3(BJ) relaxations of a cation, with its vibrations, and its single points in four functionals and with spin–orbit coupling, in PySCF, 2 runs (5 to 9 atoms): 48 to 185 s each on 4 vCPUs (AMD EPYC, Intel Xeon).", "ωB97X-D3(BJ) relaxations of an anion, with its vibrations, and its single points in four functionals and with spin–orbit coupling, in PySCF, 2 runs (5 to 9 atoms): 56 to 236 s each on 4 vCPUs (AMD EPYC).", "search over shapes, conformers and spins, with the learned potential OrbMol-v2 (24 atoms): 96 s on 4 vCPUs (AMD EPYC)."]}